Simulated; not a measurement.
{"formula": "Mn4Co8Ga3Si", "space_group": "R-3m", "property": "magnetic ground state among collinear orders", "method": {"name": "r²SCAN", "program": "dft", "known_error": "On metals of V to Ni other than oxides and halides in our tests, it told rightly whether a magnet has a net moment or is an antiferromagnet in 82 of 96, made strong magnets' net moments 14% too large on average, and gave moments to 13 of 22 that have no magnetic order. Its competing phases and elements may have used any of our builds. Put on one zero, their energies agreed within 0.13 meV per atom in nine of ten, but about one magnetic run in fifty ended in another state."}, "notes": ["The moments are spins alone, and a site's is that within a sphere whose radius is about 0.4 of its atom's shortest bond.", "A label such as Mn1 counts that element's sites, in the structure's order.", "The polarisation is averaged over about 0.1 eV.", "Moments that are too large can reverse the polarisation's sign, as they do in iron.", "r²SCAN puts the magnetic metals Cr, Fe and Co too low in energy beside many of their compounds, so one that has been made can seem unstable, most of all where that element is among its competing phases.", "In our tests r²SCAN made most magnetic metals' net moments too large, a few by over half. A weak moment can be several times too large, and even a large one may not be real."], "caution": "Some of these results are doubtful; see the notes after them.", "structure": {"cell": {"a": 3.995, "c": 39.159}, "sites": [["Mn", "6c", 0, 0, 0.1251], ["Mn", "6c", 0, 0, 0.3754], ["Co", "6c", 0, 0, 0.0629], ["Co", "6c", 0, 0, 0.1861], ["Co", "6c", 0, 0, 0.3124], ["Co", "6c", 0, 0, 0.4395], ["Ga", "3a", 0, 0, 0], ["Ga", "6c", 0, 0, 0.2495], ["Si", "3b", 0, 0, 0.5]], "relaxed_in": "r²SCAN", "starting_structure": "a calculated one, made by putting other elements into a structure from the Materials Project or the Crystallography Open Database and relaxing it with the learned potential PET-OMat"}, "values": {"magnetic_order": "ferromagnetic", "kind_of_order_is_decided_in_this_method": false, "net_moment_μB_per_formula_unit": 17.83, "magnetisation_T": 1.15, "site_moments_μB": {"Mn1": 2.93, "Mn2": 2.97, "Co1": 0.9, "Co2": 0.91, "Co3": 0.9, "Co4": 0.93, "Ga1": -0.08, "Ga2": -0.07, "Si": -0.07}, "spin_polarisation_at_fermi_level_percent": 48, "list_of_orders": [{"order": "parallel spins", "energy_meV_per_magnetic_atom": 0}, {"order": "spins opposed in none of the Co1–Mn1 pairs at 2.43 Å, all of the Co3–Mn2 pairs at 2.47 Å and none of the Mn1–Mn1 pairs at 3.99 Å", "energy_meV_per_magnetic_atom": 8.9}, {"order": "spins opposed in none of the Co1–Mn1 pairs at 2.43 Å, none of the Co3–Mn2 pairs at 2.47 Å and 1/3 of the Mn1–Mn1 pairs at 3.99 Å", "energy_meV_per_magnetic_atom": 22}]}, "ground_state": {"method": "r²SCAN", "program": "dft", "energy_above_hull_meV_per_atom": 1}, "notes_on_the_results": {"notes": ["By their coarse meshes of k-points, the list's energies can be several meV off.", "The magnetic order is undecided, since the lowest states are too close to rank with confidence. One of them has opposed spins and no net moment, and the values are for another.", "This is the lowest state found from 47 collinear starts. The list's distances and energies, per Mn or Co atom, are from rougher runs with fewer k-points, on the structure relaxed from parallel spins. With the two compared states relaxed and with the full k-points, the best other state lies 2.3 meV per Mn or Co atom higher. The best other state turns over less often than the simplest orders do, as with two layers up and two down, or unevenly, as with one spin in four. Against parallel spins, the lowest of the simplest lies at +21 meV per Mn or Co atom with the full k-points. The list leaves out further states, from +28 up."]}}